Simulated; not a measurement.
{"film": "amorphous In–Ga–Zn oxide (In:Ga:Zn = 10:1:1)", "defect": "one added O", "series": "Added O atoms in amorphous In–Ga–Zn oxide (In:Ga:Zn = 10:1:1), from site to site", "method": "Plane-wave PAW DFT in our DFT code, at the one k-point (¼, ¼, ¼) and at the film's own fixed lattice. r²SCAN found the structures, with the middle of a smooth cutoff at 330 eV in the searches and then at 540 eV. HSE06, DD-PBE0 and HISS are single points at those structures, at 510 eV. DD-PBE0 has 1/ε∞ = 0.25 of exact exchange, by the film's calculated ε∞, and HISS is a double range-separated hybrid. An even number of electrons was relaxed without spin, and then tested for a lower magnetic state in r²SCAN, but in the hybrids only at a peroxide's saddles with a narrow gap. \"HSE06, relaxed\" is no single point, but has each structure converged again in HSE06. At each charge DFT relaxed starting structures about the site. Where a first round of those gave a form of the wanted sort, with an even number of electrons, a learned potential proposed more. The lowest form of that sort was taken, which needn't be the lowest in the cell. Where hops were searched, it then settled, step by step, into any lower minimum that it reaches with its charge kept, either over less than 0.2 eV or, if that minimum is no hop away, by a way no higher than its lowest hop. The film wasn't annealed about it. At −2 the added O is an oxide ion like the rest, and is taken to be the one that is left over when all O are matched to the perfect film's sites by the least movement. At 0 two O are bonded, as a peroxide. The first starts lay within about 3.5 Å of the chosen O, and were followed wherever they relaxed to. The charge −1, which has one hole within 4.2 Å of the added O, was searched from their forms. A single hole counts as trapped if two atoms have at least 0.45 of its spin in r²SCAN, by Hirshfeld's moments. r²SCAN tends to spread a hole, and to distort the film too little about it. It may find none where a hybrid would, and the hybrids' single points may bind one too weakly. That, or a missed form, would make the correlation energy U too low. So a hole was also relaxed in HSE06 directly, with the metals pushed back from one O near the defect, and the spin set there. It began from r²SCAN's lowest minimum, or from the form with no hole, and r²SCAN's starts may include its result. In \"HSE06, relaxed\", levels and comparisons between sites take the lower of the two forms, unless that hole went over 4.2 Å away. Where it's over 0.1 eV the lower, those comparisons leave out the other methods' values that involve this charge, as a film's means always do. They leave out those values in every method where HSE06's hole didn't stay at the defect, and r²SCAN's lies over 0.2 eV above one that spread or went elsewhere. A formation energy has the Fermi level at the same method's conduction edge, counts O from ½O₂ at rest, and has Kumagai and Oba's correction for a charge's images. A level (q/q′) is the Fermi level at which those charges' lowest forms tie. Unless they say otherwise, levels are counted from the same method's conduction edge in the perfect cell, with its atoms at rest, so a positive one is in the band. The valence edge is that cell's highest filled level, and a level under it means that the holes would rather be in the band. Two charges' forms may lie at different places, and what is calculated from both then includes the energy of that move. The edges are from a 2×2×2 mesh through Γ. Electrons that spread over more than a quarter of the atoms are the band's, and give no value. Atoms' charges and spins, lengths and harmonic wavenumbers are r²SCAN's, the last with all but the defect's own atoms held. A free energy adds the ideal gases, those atoms' modes and an O₂'s spin states, less the chosen O's three modes for each O of the film that those atoms include or replace, and no other change in the film's vibrations or edges. To see whether the glass itself had relaxed, each of r²SCAN's forms was undone and relaxed, which can miss a gain. A form one hop away wasn't, and may include one. It's the end of a hop that was recorded, and others may end lower. In, Ga and Zn count as bonded to O, F or N within 2.65, 2.35 and 2.5 Å, and to Cl within 0.35 more. Two anions are bonded within 2.1 Å, or 2.3 with Cl. A metal's count of O leaves out an added O₂. Its bond to O is broken or made if it passes that length by 0.15 Å on both sides. Coordinates are in Å from the middle of the defect's anions, or from the O that has most of a lone hole, as are a form's distances to the chosen site and to other forms. The film's change leaves out any atom that is added or taken out, with its bonds.", "film's_making": "The film is modelled by 7 cubic, periodic and stoichiometric cells of 177 atoms, with no surface and no hydrogen of their own. A learned potential cooled each from a melt, at 30 K/ps from 1,900 to 700 K, at no pressure. Most compositions were cooled more slowly, but those like this one then tend to crystallise. 1 more of this film's cells was dropped for beginning to crystallise. r²SCAN relaxed the cells to zero pressure, though a cube keeps a shear stress of about 1 GPa, and aged them: it put a vacancy (neutral, and +2) or a proton at each O, or a hydride beside each metal atom, relaxed, undid that and relaxed again, and kept any form that was over 0.04 eV lower with no O–O or metal–metal bond. A wider search can still find lower ones. A sputtered or ALD film isn't made so, and its structure may differ.", "known_errors": "At 30 sites of ten such defects in three compositions, r²SCAN's search was repeated with up to twice the starts and other random shakes. Of their 55 forms, 51 kept their energy within 0.05 eV. The other four differed by 0.3 to 0.5 eV (20 to 35% of r²SCAN's mean gap), two each way, so a search can miss a lower form. In cells four times as large, relaxed again in r²SCAN at the lower cutoff and with no new search, 55 formation energies moved by 0.13 eV, and 39 levels by 0.12 (root mean squares; both about 9% of that gap). Those of charged added O, of two holes and of two trapped electrons moved by up to 0.5. At the same structures, 16 r²SCAN levels differed in VASP by 0.04 eV, and 47 formation energies by 0.08 (root mean squares; 3 and 6% of that gap). From each method's conduction edge, 27 two-electron levels of added O, and of N, F or Cl in an O's place, lay on average 0.60 eV higher in r²SCAN than in the RPA with G₀W₀'s edge, and 0.42 higher in HSE06 (20 and 14% of G₀W₀'s gap). DD-PBE0's and HISS's differed from the RPA's by 2 and 4% of it (root mean squares).", "lab_check": "No energy or level of this defect in an amorphous film was compared with a measurement, so those and their trends with composition are unchecked. We found no sound measured energy of a peroxide of In, Ga or Zn. In crystals, the enthalpies of making Li₂O₂, SrO₂ and BaO₂ from their metals' oxides and O₂ were compared with measured ones, at 298 K and with r²SCAN's harmonic modes. HSE06's were too high by 0.29 eV for each added O (a root mean square; 49% of their size), which misses our bar of 0.2 eV, DD-PBE0's by 49%, HISS's by 41% and r²SCAN's by 27%. HSE06's changes between metals were off by 17% of the measured changes, within our bar of 50%. HSE06's gap of amorphous InGaZnO₄ is 21% under measured ones, and DD-PBE0's and HISS's are 8 to 9% over.", "cell": {"atoms": "In60 Ga6 Zn6 O105", "side_Å": 13.34, "film's_density_g/cm³": 6.57}, "site": "cell 1, site 141, an O that was chosen at random, apart from its cell's others", "cell's_gap_eV": {"r²SCAN": 1.03, "HSE06": 2.08, "DD-PBE0": 2.76, "HISS": 2.98, "HSE06, relaxed": 2.15}, "calculated_static_permittivity_in_the_correction": 14.6, "charges": [{"charge": "0", "starting_structures": "51", "it_is": "a peroxide ion", "bonds": ["O–O at 1.489 Å"], "its_anions": [{"atom": "O", "its_metals_(and_how_many_O_each_has)": "In at 2.18 Å (6 O), In at 2.26 Å (7 O)", "Bader_charge_e": -0.72}, {"atom": "O", "its_metals_(and_how_many_O_each_has)": "In at 2.16 Å (6 O), In at 2.22 Å (6 O)", "Bader_charge_e": -0.74}], "from_the_chosen_site_Å": 3.45, "film's_change": {"furthest_move": "O by 0.73 Å", "move_over_0.5_Å": "2 O", "bonds_broken": "2 In–O"}, "atoms_within_3.5_Å_xyz": "O -0.45 0.59 -0.06; O 0.45 -0.59 0.06; In -2.22 -0.59 0.42; In 0.34 -1.31 -1.97; In 0.51 -0.94 2.25; In 0.51 2.46 0.77; O 1.37 0.98 2.02; O -1.64 -1.91 -1.26; O -1.52 -0.55 2.47; O -0.38 0.27 -3.02; In -1.70 1.66 -2.23; O 1.88 2.43 -1.10; O -0.80 3.07 -1.01; O 2.55 -1.00 -1.93; O -0.69 -2.99 1.43; O 0.98 -3.09 -0.97; O -3.17 0.37 -1.33", "its_own_atoms'_wavenumbers_cm⁻¹": [867, 514, 434, 303, 236, 204], "formation_energy_eV": {"r²SCAN": 0.92, "HSE06": 1.09, "DD-PBE0": 1.09, "HISS": 0.99, "HSE06, relaxed": 1.08}, "to_add_for_a_free_energy_eV": {"against": "0.2 bar of O₂"}}, {"charge": "−1", "starting_structures": "8, of which 4 trapped their charge on other atoms and 1 spread the hole over many atoms", "its_anions": [{"atom": "O", "its_metals_(and_how_many_O_each_has)": "In at 2.09 Å (6 O), In at 2.13 Å (6 O), In at 2.20 Å (6 O)", "Bader_charge_e": -1.19, "spin": 0.21}], "atoms_with_at_least_0.1_of_the_hole's_spin": [{"atom": "O", "its_metals_(and_how_many_O_each_has)": "In at 2.21 Å (6 O), In at 2.28 Å (6 O), In at 2.36 Å (6 O)", "Bader_charge_e": -0.91, "spin": 0.68, "is_the_defect's_own_atom": false}, {"atom": "O", "its_metals_(and_how_many_O_each_has)": "In at 2.09 Å (6 O), In at 2.13 Å (6 O), In at 2.20 Å (6 O)", "Bader_charge_e": -1.19, "spin": 0.21, "from_the_first_Å": 2.38, "is_the_defect's_own_atom": true}], "from_the_chosen_site_Å": 2.86, "film's_change": {"furthest_move": "O by 0.97 Å", "move_over_0.5_Å": "3 O", "bonds_broken": "2 In–O", "bonds_made": "3 In–O and 1 Zn–O"}, "atoms_within_3.5_Å_xyz": "O 0.00 0.00 0.00; In 0.19 -0.86 -1.89; In -1.23 -1.25 1.21; In 0.33 1.61 1.47; O 0.18 1.42 -1.90; O 2.40 0.70 1.09; In 2.33 1.42 -0.93; O -1.14 0.48 2.61; O -0.87 -2.86 -0.07; O -2.98 -0.48 0.07; O -1.38 2.62 0.62; O 2.33 -0.41 -2.03; O 0.36 -1.82 2.54; O 1.31 3.03 0.03; In 2.34 -1.05 2.18", "of_which_the_images'_correction_in_r²SCAN_eV": 0.05, "the_hole_as_it_relaxed_in_HSE06_directly,_with_that_method's_lengths_and_spins": {"its_anions": [{"atom": "O", "its_metals_(and_how_many_O_each_has)": "In at 2.07 Å (6 O), In at 2.12 Å (6 O), In at 2.19 Å (6 O)", "spin": 0.15}], "atoms_with_at_least_0.1_of_the_hole's_spin": [{"atom": "O", "its_metals_(and_how_many_O_each_has)": "In at 2.21 Å (6 O), In at 2.31 Å (6 O), In at 2.39 Å (6 O)", "spin": 0.78, "is_the_defect's_own_atom": false}, {"atom": "O", "its_metals_(and_how_many_O_each_has)": "In at 2.07 Å (6 O), In at 2.12 Å (6 O), In at 2.19 Å (6 O)", "spin": 0.15, "from_the_first_Å": 2.39, "is_the_defect's_own_atom": true}], "from_the_chosen_site_Å": 2.85, "from_the_other_charges'_forms_Å": {"0": 4.4, "−2": 0.2}, "film's_change": {"furthest_move": "O by 0.97 Å", "move_over_0.5_Å": "3 O", "bonds_broken": "3 In–O", "bonds_made": "3 In–O and 1 Zn–O"}}}, {"charge": "−2", "starting_structures": "39", "it_is": "an oxide ion", "its_anions": [{"atom": "O", "its_metals_(and_how_many_O_each_has)": "In at 2.06 Å (6 O), In at 2.07 Å (6 O), In at 2.16 Å (6 O)", "Bader_charge_e": -1.3}], "from_the_chosen_site_Å": 2.8, "film's_change": {"furthest_move": "O by 1.13 Å", "move_over_0.5_Å": "4 O", "bonds_broken": "2 In–O", "bonds_made": "4 In–O and 1 Zn–O"}, "atoms_within_3.5_Å_xyz": "O 0.00 0.00 0.00; In -1.29 -1.16 1.12; In 0.11 -0.52 -2.00; In 0.29 1.71 1.29; O 2.40 0.85 0.91; O 0.36 1.63 -2.24; O -1.21 0.63 2.50; O -0.98 -2.82 -0.11; O 0.31 -1.70 2.46; In 2.30 1.62 -1.12; O -3.04 -0.34 -0.05; O -1.42 2.72 0.43; In 2.27 -0.89 2.03; O 2.31 -0.25 -2.17; O 2.51 -2.24 0.23; O 1.26 3.18 -0.11", "its_own_atoms'_wavenumbers_cm⁻¹": [587, 501, 228], "highest_filled_Kohn–Sham_level,_where_it's_over_the_valence_edge_and_lies_at_the_defect,_from_the_conduction_edge_eV": {"HSE06": -1.58, "DD-PBE0": -2.27, "HISS": -2.5, "HSE06, relaxed": -1.63}, "formation_energy_eV": {"r²SCAN": 0.06, "HSE06": 0.11, "DD-PBE0": -0.51, "HISS": -0.75, "HSE06, relaxed": 0.03}, "of_which_the_images'_correction_in_r²SCAN_eV": 0.29, "to_add_for_a_free_energy_eV": {"against": "0.2 bar of O₂", "100 °C": 0.38}}], "between_the_charges'_forms_in_r²SCAN_Å": {"0 and −1": 4.4, "0 and −2": 4.2, "−1 and −2": 0.2}, "levels_from_the_conduction_edge_eV": {"(0/−2)": {"r²SCAN": -0.43, "HSE06": -0.49, "DD-PBE0": -0.8, "HISS": -0.87, "HSE06, relaxed": -0.53}, "(0/−1)": {"r²SCAN": -0.33, "HSE06": -0.17, "DD-PBE0": -0.48, "HISS": -0.49, "HSE06, relaxed": -0.2}, "(−1/−2)": {"r²SCAN": -0.53, "HSE06": -0.82, "DD-PBE0": -1.12, "HISS": -1.25, "HSE06, relaxed": -0.85}}, "those_levels_over_the_valence_edge_eV": {"(0/−2)": {"r²SCAN": 0.6, "HSE06": 1.59, "DD-PBE0": 1.97, "HISS": 2.11, "HSE06, relaxed": 1.62}, "(0/−1)": {"r²SCAN": 0.7, "HSE06": 1.91, "DD-PBE0": 2.29, "HISS": 2.49, "HSE06, relaxed": 1.95}, "(−1/−2)": {"r²SCAN": 0.5, "HSE06": 1.26, "DD-PBE0": 1.65, "HISS": 1.73, "HSE06, relaxed": 1.29}}, "stablest_of_these_charges_at_the_conduction_edge,_before_any_hop": {"r²SCAN": "−2", "HSE06": "−2", "DD-PBE0": "−2", "HISS": "−2", "HSE06, relaxed": "−2"}, "those_methods_agree_on_it": true, "note_on_the_runs": "A run of rough relaxations has up to four, with the time of all and the steps of the longest.", "run_times": ["rough r²SCAN relaxations of a search, in our DFT code, 36 runs (177 to 178 atoms): 107 to 1,443 s each on 4 vCPUs (AMD EPYC, Intel Xeon).", "relaxations with a learned potential, and not DFT, 2 runs (178 atoms): 6 to 7 s each on one shared H100.", "r²SCAN relaxation and single point, in our DFT code, 3 runs (178 atoms): 358 to 532 s each on 8 vCPUs (AMD EPYC 9755).", "single points in HSE06, DD-PBE0, HISS, with the search for lower states, in our DFT code, 3 runs (178 atoms): 44 to 116 s each on one H100.", "HSE06 relaxation and single point, in our DFT code, 4 runs (178 atoms): 25 to 57 s each on one H100.", "r²SCAN force constants by finite differences, in our DFT code, 3 runs (177 to 178 atoms): 310 to 727 s each on 8 vCPUs (AMD EPYC, AMD EPYC 9755).", "the molecule O₂ in each method, in our DFT code (2 atoms): 82 s on one H200.", "rough r²SCAN relaxations of a search, in our DFT code (177 atoms): 66 s on 8 vCPUs (AMD EPYC).", "r²SCAN relaxation and single point, in our DFT code (177 atoms): 14 s on one H200.", "single points in HSE06, DD-PBE0, HISS, with the search for lower states, in our DFT code (177 atoms): 46 s on one H200.", "HSE06 relaxation and single point, in our DFT code (177 atoms): 21 s on one H200.", "single points in r²SCAN, HSE06, DD-PBE0, HISS, with the search for lower states, in our DFT code (177 atoms): 138 s on one H200.", "single points in HSE06, with the search for lower states, in our DFT code (177 atoms): 45 s on one H200."]}